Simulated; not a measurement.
{"fragment": "Si2H6", "formula": "Si2H6", "covered_by": "Si*, 18 in the cell, or 15.6 a nm²", "face": "NiSi₂(111)", "about": "Part of a network of reactions for the thermal atomic layer deposition of NiSi2 on itself. The slab was cut from the crystal at rev-vdW-DF2's lattice (a = 5.437 Å), and is 10.9 Å thick, with its lowest 50% of atoms held and Si outermost. In rev-vdW-DF2 it had the lowest surface energy of 18 endings of 9 low-index faces that aren't polar, each in its smallest cell, at chemical potentials midway between those of the film's equilibria with its two neighbouring solids. In rev-vdW-DF2's tests of this slab with Cl, CO and an adatom, a finer k-mesh than the energies' moved an energy of adsorption by up to 0.02 eV (2.5%), a wider cell (where the site was the same) by 0.009 eV (1.1%), and more held layers by 0.01 eV (1.2%), where the percentages are of those energies' mean size.", "method": "Plane-wave PAW DFT in our DFT code. rev-vdW-DF2 made the structures and vibrations, from starts that learned potentials proposed, and r²SCAN+rVV10, optB88-vdW and RPBE are single points on those structures. optB88-vdW is close kin to rev-vdW-DF2, so their agreement shows little. RPBE has no dispersion, so it binds large fragments too weakly, to the slab and to each other. A star marks what is adsorbed. Energies are electronic, with no zero-point energy unless they say so. PET-MAD ran with D3 dispersion. The slab is Ni36Si72, with its lowest 54 atoms held, in a cell of 1.15 nm² by 32.5 Å, with a dipole correction. Its k-mesh is 2×2 shifted for structures and 3×3 shifted for energies, which are extrapolated from a Gaussian smearing of 0.2 eV. Each energy had a search for lower electronic states. rev-vdW-DF2's also tested for a magnet, and the other methods have spin only where it found one. In a bond or a structure the slab's atoms are marked (s) and the layer's (l), and z is from the slab's highest atom under the layer alone. Atoms count as bonded within 1.22 times the sum of their covalent radii plus 0.1 Å, and hollows of different stacking aren't told apart. Wavenumbers are with the slab held still, so by the reduced mass the stretch of a bond to one of its atoms is too low, by up to about half where that atom is much the lighter. The layer is held still too, so the stretch of a heavy atom's bond to one of its light atoms can be several times too low. The layer serves as the surface. Its atoms stay near their places in the lowest arrangement found in which all touch the slab, and none of the slab's moves by over about 1.8 Å. Each energy is taken against that layer alone. Whatever the equation names is added to the whole layer. Whether such a layer would form, or last at a process's temperature, isn't tested here.", "the_layer_alone_in_rev-vdW-DF2": {"copies_by_their_bonds": {"Si to 1 Ni and 3 Si": 9, "Si to 1 Si": 9}, "contacts_of_bonding_length_between_copies": {"Si–Si": 27}}, "known_errors": ["Against 9 binding energies of H, O and small molecules on Ru, Rh and Ir, derived from measurements, the mean absolute error was 0.33 eV (29% of the mean size) in rev-vdW-DF2, 0.49 (43%) in r²SCAN+rVV10, 0.33 (29%) in optB88-vdW and 0.29 (25%) in RPBE. In rev-vdW-DF2, all of them were too strong. RPBE's error is mostly that of NH₃ and two alkanes, which it binds too weakly or not at all. In rev-vdW-DF2, 7 differences between them of over 0.2 eV (0.61 on average) were 25% off, and 100% had the right sign. So rev-vdW-DF2 missed our pass mark (0.2 eV and 25%, with differences under 50% off and 85% right in sign). Trends between faces are barely tested. No measured case had a halogen, a precursor or a large ligand, or was on Mo or a compound.", "That check is of clean faces. Among spectators only two values were checked, water's binding among O on Ru and CO's barrier to burning among O on Rh (with 0.44 of a layer, against the measured 0.5), and the mean absolute error was 0.18 eV (20% of the mean size) in rev-vdW-DF2, 0.33 (37%) in r²SCAN+rVV10, 0.18 (21%) in optB88-vdW and 0.27 (30%) in RPBE. These are too few for a pass.", "A lower arrangement may exist. A fragment that is no step's reactant has seldom had such a start.", "Of 161 random states and tops on covered faces, a search twice as long from another seed found one lower by over 0.1 eV for 29 (18%), by 1.12 eV at most, and only a higher one for 25. It found one for 1 of the 2 that had none.", "In 14 random cases with no spin in the narrower cells, VASP's r²SCAN+rVV10 gave the saddles' heights over their two ends within 0.008 eV of this program's on average (1.0% of their mean size), and 0.04 eV at worst."], "search": "The learned potential PET-MAD relaxed 40 starts, and then 16 changes to the lowest. The starts brought the free molecule down onto the layer, so a lower form may lie behind a barrier. Another learned potential relaxed the lowest again, with more starts. DFT relaxed 5 of the proposed structures.", "reaction": "Si2H6(g) → Si2H6*", "its_energy_eV": {"covered": {"rev-vdW-DF2": -0.32, "r²SCAN+rVV10": -0.32, "optB88-vdW": -0.39, "RPBE": 0.27, "range": "0.66 eV, 203% of their mean size (0.07 eV without RPBE)", "signs": "differ, but only by RPBE's"}, "clean": {"rev-vdW-DF2": -0.36, "r²SCAN+rVV10": -0.35, "optB88-vdW": -0.44, "RPBE": 0.2}}, "rise_from_the_clean_face_eV": {"rev-vdW-DF2": 0.04, "r²SCAN+rVV10": 0.03, "optB88-vdW": 0.05, "RPBE": 0.07, "range": "0.04 eV, of values near zero (0.02 eV without RPBE)", "signs": "too near zero to tell"}, "in_rev-vdW-DF2": {"bonded": "no bond to the slab", "bonded_on_the_clean_face": "no bond to the slab", "bonds_to_the_slab_Å": "none, and the nearest contact is 3.32 Å", "own_bonds_Å": {"Si1–H2": 1.5, "Si1–H3": 1.5, "Si1–H4": 1.5, "Si1–Si5": 2.36, "Si5–H6": 1.5, "Si5–H7": 1.5, "Si5–H8": 1.5}, "bader_charge_e": -0.05, "bader_charges_e": {"Si1": 1.92, "H2": -0.65, "H3": -0.64, "H4": -0.65, "Si5": 1.93, "H6": -0.65, "H7": -0.65, "H8": -0.65}, "work_function_eV": {"the_layer_alone": 4.77, "with_it": 4.69}, "wavenumbers_cm-1": "30 34 41 57 74 121 160 392 410 424 565 593 796 879 897 900 910 919 2118 2125 2130 2133 2136 2143", "structure_Å": "Si1 0.00 0.00 5.89; H2 0.81 1.09 5.26; H3 -0.30 0.40 7.30; H4 -1.30 -0.12 5.16; Si5 1.18 -2.04 5.88; H6 1.39 -2.52 7.29; H7 0.42 -3.10 5.14; H8 2.52 -1.88 5.24"}, "run_times": ["a search for a fragment's layers with the learned potential PET-MAD (129 atoms): 3,088 s on 16 vCPUs (AMD EPYC).", "anneals by molecular dynamics, and relaxations with a learned potential, and not DFT (126 atoms): 99 s on one shared H100.", "relaxations with a learned potential, and not DFT, 2 runs (126 to 134 atoms): 1 to 12 s each on one shared H100.", "rev-vdW-DF2 relaxation of a slab in our DFT code, 6 runs (126 to 134 atoms): 89 to 631 s each on 16 vCPUs (AMD EPYC, Intel Xeon).", "rev-vdW-DF2 single point on a slab in our DFT code, with a search for lower electronic states, 4 runs (126 to 134 atoms): 61 to 525 s each on 16 vCPUs (AMD EPYC, Intel Xeon).", "a search for a fragment's poses with the learned potential PET-MAD (134 atoms): 679 s on 16 vCPUs (Intel Xeon).", "r²SCAN+rVV10 single point on a slab in our DFT code, with a search for lower electronic states, 2 runs (126 to 134 atoms): 182 to 257 s each on 16 vCPUs (AMD EPYC).", "optB88-vdW single point on a slab in our DFT code, with a search for lower electronic states, 2 runs (126 to 134 atoms): 148 to 178 s each on 16 vCPUs (Intel Xeon).", "RPBE single point on a slab in our DFT code, with a search for lower electronic states, 2 runs (126 to 134 atoms): 45 to 161 s each on 16 vCPUs (AMD EPYC, Intel Xeon).", "rev-vdW-DF2 force constants of an adsorbate by finite differences in our DFT code, 2 runs (134 atoms): 479 to 1,478 s each on 16 vCPUs (AMD EPYC, Intel Xeon)."]}